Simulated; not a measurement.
{"formula": "Ba3Np2N6", "space_group": "I4/mmm", "property": "plasma frequency and Fermi velocity", "method": {"name": "r²SCAN", "program": "The DFT code and BoltzTraP2 26.3.1", "known_error": "In our tests on 28 metals, its plasma frequencies missed the measured ones by 13% in the median and were mostly too high, most of all in the magnets Fe and FeSn, at 1.7 and 2.6 times the measured."}, "notes": ["BoltzTraP2 interpolated the bands from 240 irreducible k-points. The sums over the Fermi surface are at 300 K, without spin–orbit coupling. The plasma frequency is Drude's, unscreened. All electrons are taken to have one mean free path λ, which isn't calculated. Correlations that make electrons heavier are left out.", "In reality an actinide's 5f bands are much changed by spin–orbit coupling and by correlation, which are left out, so these figures are only a rough guide wherever those bands reach the Fermi level.", "These are the figures of the magnetic order that is given, and can change much with that order.", "The remaining notes are on the crystal's structure and ground state.", "A partly filled 5f shell has several states in r²SCAN, and a calculation can end in one that is up to 0.1 eV per atom above the lowest, with another gap and another ranking of the magnetic orders. In our tests, r²SCAN's volumes for metals with moments on uranium, plutonium or americium ran from 6% too small to 15% too large.", "The ground state's moments on neptunium are the spins alone, without the orbital moments that spin–orbit coupling brings. The real moments on neptunium, and their order, may be quite different, and in many such metals they vanish.", "DFT can miss strong correlation in the 5f bands of neptunium, so the real states at the Fermi level may be quite different.", "r²SCAN can give a metal moments that are too large, or that the real one lacks, and can choose the wrong order."], "caution": "The crystal's structure or ground state is in some doubt; see the notes after the results.", "structure": {"cell": {"a": 4.309, "c": 22.146}, "sites": [["Ba", "2a", 0, 0, 0], ["Ba", "4e", 0, 0, 0.1862], ["Np", "4e", 0, 0, 0.403], ["N", "4e", 0, 0, 0.3136], ["N", "8g", 0, 0.5, 0.0896]], "relaxed_in": "r²SCAN", "starting_structure": "a calculated one from the Alexandria database"}, "values": {"plasma_frequency_eV": 1.5, "rms_fermi_velocity_1e5_m_per_s": 1.96, "resistivity_times_mean_free_path_1e-16_ohm_m2": 45.8, "lowest_plasma_frequency_eV": 0.36, "highest_plasma_frequency_eV": 1.82, "resistivity_times_mean_free_path_along_best_axis_1e-16_ohm_m2": 31.3, "resistivity_times_mean_free_path_along_worst_axis_1e-16_ohm_m2": 680, "spin_polarisation_of_current_percent": 20}, "ground_state": {"method": "r²SCAN", "program": "dft", "energy_above_hull_meV_per_atom": 65, "magnetic_order": "ferrimagnetic"}, "notes_on_the_results": {"notes": ["The plasma frequency is 1.82 eV in the ab plane and 0.36 along c, with a root mean square of 1.50.", "The resistivity times λ is 31.3 × 10⁻¹⁶ Ω m² in the ab plane and 680 along c, with a harmonic mean of 45.8.", "The mean plasma frequency is 1.16 eV for the majority spin and 0.95 eV for the minority spin, which add in squares. In these sums the two spins have 0.23 and 0.19 states per eV and atom, with root-mean-square velocities of 2.06 and 1.84 × 10⁵ m/s. With one relaxation time, the current's spin polarisation is 20%, in favour of the majority spin.", "The remaining notes are on the crystal's structure and ground state.", "In its magnetic order, a distortion shifts atoms by up to 0.02 Å, which is averaged out in the structure that is given."]}, "run_times": {"this_property": ["r²SCAN single point with band energies, 8 runs (22 atoms, 256 k-points, spin-polarised): from 2.8 min (bands at 320 k-points) to 5.4 min (bands at 240 k-points) on 16 vCPUs, summing to 31 min.", "BoltzTraP2, band interpolation and Boltzmann transport, 3 runs (22 atoms, 21 bands): from 4 s (48 irreducible k-points) to 5 s (240 irreducible k-points) on 4 vCPUs (AMD EPYC), summing to 13 s.", "Together these used 8.4 vCPU-hours."]}}